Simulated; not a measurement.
{"formula": "Cs2Sb2B2O7", "space_group": "P-3m1", "property": "orbital make-up of the electronic states", "method": {"name": "r²SCAN, with Löwdin's projections of the states", "program": "our DFT code", "known_error": "In our tests on 61 crystals, our DFT code and VASP agreed within 0.05 eV on a centre and 1 point on a share nine times in ten, but another choice of orbitals often changes a share by 10 to 60% of itself, and typically moves a centre by 0.1 eV, or by 0.3 for an early metal's d and 0.7 for a metal's p."}, "notes": ["Our DFT code projects the states on free atoms' orbitals, made orthogonal by Löwdin's method, and our own script averages over energy, so counts and shares are approximate.", "A shell's centre is the mean energy of the middle 80% of its filled states, over all its element's atoms, and its marks are the means around their 10% and 90% points. Its count includes its share of the bonds, so a formally empty shell has one too.", "What a shell has below the lowest energy that is counted, as in the 2s bands of N, O and F, is left out, so its count can be short.", "Energies are from the valence-band top, and states are counted down to −12 eV, or −17 for Cs 5p and Sb 5s. A shell may have gaps between its marks, so its centre is a mean and needn't be a level. Weight in a distant band can pull a mark far out, and the centre too.", "The shares of the highest filled and the lowest empty state are means over any states that are degenerate with them. Those within 0.3 eV can differ, since a flatter band nearby can outweigh that state.", "The rest of the states lies in shells that aren't named, such as most elements' outer s, or in no orbital, as between the atoms. Most metals' empty p shells aren't projected on, so their neighbours' counts and shares take in part of that weight.", "The empty d shell of Cs isn't projected on, so the other atoms' shares take in part of that weight.", "These states are calculated without spin–orbit coupling, which would split Cs 5p and Sb 5p.", "The remaining notes are on the crystal's structure and ground state.", "The gap in r²SCAN is typically 20 to 30% too narrow, by our tests."], "values": {"filled_shells": {"Cs 5p": {"electrons_per_atom": 5.9, "centre_eV": -6.9, "lower_mark_eV": -7.4, "upper_mark_eV": -5.7}, "Sb 5s": {"electrons_per_atom": 1.4, "centre_eV": -5.98, "lower_mark_eV": -9.0, "upper_mark_eV": -0.3}, "Sb 5p": {"electrons_per_atom": 1.7, "centre_eV": -3.12, "lower_mark_eV": -5.9, "upper_mark_eV": -0.3}, "B 2p": {"electrons_per_atom": 1.0, "centre_eV": -5.22, "lower_mark_eV": -7.8, "upper_mark_eV": -3.3}, "O 2p": {"electrons_per_atom": 5.0, "centre_eV": -2.51, "lower_mark_eV": -6.8, "upper_mark_eV": -0.3}}, "shares_within_0.3_eV_of_the_valence_band_top_percent": {"O 2p": 77, "Sb 5p": 11, "Sb 5s": 9, "the rest": 3}, "shares_within_0.3_eV_of_the_conduction_band_bottom_percent": {"Sb 5p": 63, "O 2p": 22, "the rest": 14}, "shares_of_the_highest_filled_state_percent": {"O 2p": 99, "the rest": 1}, "shares_of_the_lowest_empty_state_percent": {"Sb 5p": 64, "O 2p": 20, "the rest": 15}}, "structure": {"cell": {"a": 5.245, "c": 9.227}, "sites": [["Cs", "2d", "1/3", "2/3", 0.3735], ["Sb", "2d", "1/3", "2/3", 0.8984], ["B", "2c", 0, 0, 0.156], ["O", "1a", 0, 0, 0], ["O", "6i", 0.1529, 0.8471, 0.7821]], "relaxed_in": "r²SCAN", "starting_structure": "a calculated one from the Open Quantum Materials Database"}, "ground_state": {"method": "r²SCAN", "program": "our DFT code", "energy_above_hull_meV_per_atom": 44, "magnetic_order": "none"}, "notes_on_the_results": {"notes": ["The highest energy at which Cs 5p holds most of the states is −6.35 eV, and the next band begins 0.05 eV above that."]}, "run_times": {"this_property": ["Our DFT code, r²SCAN single point with density of states (13 atoms, 108 k-points, 864-point k-mesh for the density of states): 11 s on 16 vCPUs (Intel Xeon)."]}}